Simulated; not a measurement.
{"formula": "La2Pd3Ga4Al", "space_group": "P-4m2", "property": "relaxed structure and formation energy", "method": {"name": "r²SCAN", "program": "dft", "known_error": "On alloys and other crystals with few anions or none in our tests, it missed measured formation enthalpies by 0.05 eV per atom and volumes by 1.5% on average. Its competing phases and elements may have used any of our builds. Put on one zero, their energies agreed within 0.13 meV per atom in nine of ten, but about one magnetic run in fifty ended in another state."}, "notes": ["A learned potential took the relaxation's first steps, and DFT finished it. No distortion of lower symmetry was looked for, except any that an order of spins or orbitals brings, so the crystal may be unstable against one.", "The hull is built from a list of measured and predicted phases of these elements, in the same method. Most of those were relaxed by a learned potential and then loosely by DFT, which in a few left the potential's cell as it was.", "In our tests the cohesive energies of 22 transition metals missed by 0.4 eV per atom on average, and a compound carries its elements' errors in proportion.", "The states at the Fermi level are averaged over about 0.1 eV.", "A label such as Pd1 counts that element's sites, in the structure's order.", "Our list of phases has no other structure of this formula, so none was compared."], "values": {"formation_energy_eV_per_atom": -0.822, "energy_above_hull_meV_per_atom": 47, "cohesive_energy_eV_per_atom": 4.33, "band_gap_eV": 0.0, "states_at_fermi_level_per_eV_per_atom": 0.53, "unenhanced_sommerfeld_coefficient_mJ_per_K2_per_mol_of_atoms": 1.26, "density_g_per_cm3": 7.58, "volume_Å3_per_atom": 19.77, "magnetic_order": "none", "dimensions_of_bonding": 3, "is_polar": false, "nearest_neighbours_Å": {"Pd–Ga": 2.52, "Ga–Al": 2.6, "La–Pd": 3.3}, "neighbours": {"La": "6 Pd (4 at 3.30 and 2 at 3.47 Å), 8 Ga (4 at 3.30 and 4 at 3.38 Å) and 2 Al at 3.47 Å", "Pd1": "4 Ga at 2.60 Å, 4 Al at 3.05 Å and 4 La at 3.47 Å [distorted cuboctahedron]", "Pd2": "5 Ga (1 at 2.52 and 4 at 2.54 Å) and 4 La at 3.30 Å", "Ga1 and Ga2": "4 Pd at 2.54 Å, 4 Ga at 3.05 Å and 4 La at 3.38 Å [distorted cuboctahedron]", "Ga3": "3 Pd (1 at 2.52 and 2 at 2.60 Å), 2 Al at 2.60 Å and 4 La at 3.30 Å", "Al": "4 Ga at 2.60 Å, 4 Pd at 3.05 Å and 4 La at 3.47 Å [distorted cuboctahedron]"}, "lowest_mixture_of_other_formulas": [{"formula": "La2Pd3Ga5", "space_group": "Ibam", "share_of_atoms": 0.5, "formation_energy_eV_per_atom": -0.854, "structure_is_from": "Alexandria"}, {"formula": "PdAl", "space_group": "P2_13", "share_of_atoms": 0.2, "formation_energy_eV_per_atom": -0.926, "structure_is_from": "the Materials Project"}, {"formula": "LaGa2", "space_group": "P6/mmm", "share_of_atoms": 0.15, "formation_energy_eV_per_atom": -0.819, "structure_is_from": "the Materials Project"}, {"formula": "LaPdGa", "space_group": "Pnma", "share_of_atoms": 0.15, "formation_energy_eV_per_atom": -0.89, "structure_is_by_analogy": true}], "energy_above_that_mixture_meV_per_atom": 47}, "structure": {"cell": {"a": 4.308, "c": 10.654}, "sites": [["La", "2g", 0, 0.5, 0.2551], ["Pd", "1a", 0, 0, 0], ["Pd", "2g", 0, 0.5, 0.6268], ["Ga", "1c", 0.5, 0.5, 0.5], ["Ga", "1d", 0, 0, 0.5], ["Ga", "2g", 0, 0.5, 0.863], ["Al", "1b", 0.5, 0.5, 0]], "relaxed_in": "r²SCAN", "before_relaxation": {"source": "a calculated one from the Alexandria database", "space_group": "P-4m2", "cell": {"a": 4.329, "c": 10.725}, "sites": [["La", "2g", 0, 0.5, 0.2541], ["Pd", "1a", 0, 0, 0], ["Pd", "2g", 0, 0.5, 0.628], ["Ga", "1c", 0.5, 0.5, 0.5], ["Ga", "1d", 0, 0, 0.5], ["Ga", "2g", 0, 0.5, 0.8623], ["Al", "1b", 0.5, 0.5, 0]]}}, "notes_on_the_results": {"notes": ["The formation energy is relative to double hcp La, fcc Pd (ferromagnetic in r²SCAN, unlike the real metal; the moments lower that metal by about 10 meV per Pd atom), α-Ga and fcc Al.", "No lower state came from starting with parallel or opposed spins."]}, "run_times": {"relaxation_and_ground_state": ["The learned potential PET-MAD, first guess at the structure, which DFT may not use (10 atoms): 9 s on 4 vCPUs (Intel Xeon).", "r²SCAN single point, 8 runs (10 atoms): from 11 s (192 k-points, light settings) to 32 s (192 k-points, spin-polarised, light settings) on 4 vCPUs (AMD EPYC), summing to 2.6 min.", "r²SCAN single point, 4 runs (20 atoms, spin-polarised, light settings): from 15 s (98 k-points) to 28 s (96 k-points) on 16 vCPUs (AMD EPYC), summing to 91 s.", "r²SCAN relaxation (10 atoms, 196 k-points, 5 steps): 29 s on 4 vCPUs (AMD EPYC).", "r²SCAN single point with band energies (10 atoms, 256 k-points, bands at 115 k-points): 16 s on 16 vCPUs (AMD EPYC).", "Together these used 42 vCPU-minutes."]}}